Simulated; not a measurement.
{"title": "A matched pair for the selective deposition of Co: Co(iPr-amd)₂, with no inhibitor, on Cu(111) and on SiO₂", "precursor": "Co(iPr-amd)₂ [bis(N,N'-diisopropylacetamidinato)cobalt]", "co-reactant": "H₂ [hydrogen]", "series": ["Selective deposition: Co(iPr-amd)₂ [bis(N,N'-diisopropylacetamidinato)cobalt], with no inhibitor, on two surfaces. The first is each member in turn, and the second is amorphous SiO₂ with 4.1 OH per nm²", "Selective deposition: each precursor, with no inhibitor, on two surfaces. The first is bare Cu(111), and the second is amorphous SiO₂ with 4.1 OH per nm²"], "method": "Plane-wave PAW DFT, on periodic slabs. Learned potentials quenched any glass and proposed the poses and paths, and r²SCAN+rVV10 refined the lowest, so it gives the structures, bond lengths and charges. The other functionals' energies are single points on those structures, with hybrids only where the slab has a gap. A lower pose or path may exist, and only a few sorts of first reaction were searched.", "known_errors": "Such calculations failed our test of whether they predict a measured selectivity. A kinetic rule, which we fixed beforehand, turned their energies into a call of growth on one surface, on the other, or with no selectivity. It was right for 22 of 50 published cases (44%), where always saying “no selectivity” is right for 25. Of the 25 selective cases it got 6 and had 3 backwards, and it called 9 of the other 25 selective. Where all the functionals agreed it was right for 19 of 38. On 24 further cases it got 11, as does that same guess. This tests the slabs, the energies and that rule together, and says nothing of any one energy's accuracy. The simpler comparisons of rates that are given here weren't tested themselves, and neither they nor the methods' agreement should be read as a forecast of whether or where a film grows. Each surface is one small, ideal patch, which is taken to stay as it is. A rate is that of the most reactive site that was found, however scarce, so a face with few such sites can seem as reactive as one with many. Steps, grain boundaries, dirt, later reactions, the precursor's decomposition in the gas and the growth of nuclei are left out, so a ratio of first steps' rates isn't a film's selectivity. This method's transition states missed our check against measurements: r²SCAN+rVV10 put 18 of 19, mostly of small molecules on silicon and metals, lower against the gas than experiments do, and was off by 0.38 eV on average (76% of their mean size, or 3.7 decades in a rate at 250 °C), and rev-vdW-DF2 by 0.30 eV (59%). A second check judged r²SCAN+rVV10's mean errors by pass marks that we fixed beforehand. Its measurements are mostly of small molecules, and its desorptions mostly of weakly bound ones, near 200 K. The 55 free-energy barriers to desorption from metals were 22% off, mostly too high, which passes, but is no better than guessing one value for all (rev-vdW-DF2 was 30% off, mostly too low, and misses). Without Au and Ag r²SCAN+rVV10's error is 32%, which would miss. The 31 on bare oxides and graphite were 18% off, which passes (rev-vdW-DF2 was 29% off, and misses). The 20 prefactors of desorption were 1.5 decades off, mostly too high, which only just passes, but is no better than guessing one value for all. The 16 free-energy barriers to a first reaction on metals were 26% off, mostly too low, which misses (rev-vdW-DF2 was 26% off, mostly too low, and misses). The 14 free-energy barriers to a layer's decomposition on metals were 51% off, mostly too high, which misses, and is no better than guessing one value for all (rev-vdW-DF2 was 50% off, and misses). The worst was four times too high, in a perfect layer that left its fragments no free site, and 3 more layers gave no value. The 10 chances that a precursor reacts at a collision were 4.2 decades off, too high in 8, which misses, and is no better than guessing one value for all (rev-vdW-DF2 was 4.0 decades off, too high in 8, and misses). About half of those references are our estimates from the dose that saturates a face, whereas the calculation is for its best site. The 12 chances that H₂ or CH₄ reacts at a collision with a metal were 1.6 decades off, too high in 12, which passes (rev-vdW-DF2 was 1.0 decades off, too high in 10, and passes). The 43 full layers' densities were 27% off, which misses. On metals the outcome was right for 42 of 43 molecules that react on heating, and 18 of 27 that leave whole, which misses. Another 5 of its slowest cases hadn't ended. No rate was checked for a precursor of Mo, Ru or Hf, on a native oxide, or for any precursor on a layer. The SiO₂ slab isn't in its lowest form. The values here count from the slab as it was prepared, unless they say otherwise.", "definitions": "Energies are electronic ones, in eV, with no zero-point term. A binding energy, a top and a reaction energy count from the surface and the molecule apart, and are negative where they lie lower. A reaction's top is its highest saddle, or what stands in for one, and its products may lie higher still. Its barrier is that top above the whole molecule's bound state, as it's given. No barrier was searched between that state and the gas or a path's start, so the desorption barrier is taken as the binding's size. A reaction's values are those of the site where its path was followed, and its product may lie lower at another. A table of the fastest reaction's rates takes each method's own fastest at each temperature. A star marks what is bound to the surface, and ·H a molecule or ligand that has taken up a hydrogen.", "rates": {"about": "Rates are by transition-state theory, from each named method's energies on r²SCAN+rVV10's structures, with a value for each temperature. The spread is the range of the methods' logarithms. rev-vdW-DF2 and optB88-vdW are close kin, so their agreement shows little. Gases are ideal, with their translation, rigid rotation, symmetry number and spin. Calculated vibrations are r²SCAN+rVV10's harmonic ones, of the whole molecule and of the surface's light atoms that it engages. A small imaginary one counts as real, and any under 50 cm⁻¹ is raised to that. Estimated vibrations come from a rule of ours, which turns a gas's rigid motions into soft vibrations and is fitted to calculated ones, so their prefactors are only typical ones. On 919 calculated states, most of them outside that fit, it misses the free energy's thermal part by 12% on average (about 13-fold in a rate at 280 °C), and by far more with bulky ligands, so it's shifted to match a like calculated state where there is one. Every site is taken to cover 0.2 nm², to match the calculated one, to ignore its neighbours and to trap each molecule that strikes it while it's empty. Desorption follows from that by detailed balance. “At once” marks a constant over kT/h, about 10¹³ s⁻¹, where this theory fails and no spread is given. A reaction's rate is how fast an unreacted site is converted for good, if that were its only reaction. A product can fall back until its by-product leaves, or until a further step uses it up, which is assumed to take a second. Only the time that a site spends unreacted is counted, so a rate can exceed that step's. An H atom that splits off an arriving molecule on a metal is assumed not to return. The rate includes the wait for a molecule, so it can't exceed the collisions, and methods that all reach that limit may still differ on the barrier. Tunnelling, other conformers and a weakly bound molecule's free gliding are left out, so the spread isn't the whole error. These are single steps on an ideal face, and not rates of growth.", "celsius": [150, 250, 350], "pressures_Pa": {"precursor": 10, "co-reactant": 100}}, "surfaces": {"Cu(111)": {"is": "bare Cu(111)", "work_function_eV": {"r²SCAN+rVV10": 4.94}}, "SiO₂": {"is": "amorphous SiO₂ with 4.1 OH per nm²", "note": "This is one patch of 1.5 nm² of one glass, whose sites differ from each other and from other patches'. It has strained small rings, and hollows about 5 Å deep.", "slab's_band_edges_from_the_vacuum_eV": {"r²SCAN+rVV10": {"highest_filled": -8.15, "lowest_empty": -1.93}, "HSE06-D3(BJ)": {"highest_filled": -9.09, "lowest_empty": -1.75}}}}, "precursor_on_the_clean_surfaces": {"Cu(111)": {"cell": "1.48 nm², 108 atoms before the gas, 3×3 k-points and 510 eV", "doubts": ["Some of these results are doubtful; see the notes after them."], "whole_molecule": {"held_by": "2 bonds between its N and the face's Cu and 2 bonds between its Co and the face's Cu", "shortest_distances_Å": {"its N to the face's Cu": 2.09, "its Co to the face's Cu": 2.5}, "its_most_stretched_bond": "Co–N, by 26%", "bader_charge_of_the_bound_molecule_e": -0.23, "binding_energy_eV": {"r²SCAN+rVV10": -2.05, "rev-vdW-DF2": -1.59, "optB88-vdW": -1.91, "spread": "0.46 eV (22%)"}, "vibrations": "calculated", "desorption": {"log10_prefactor_per_second_at_250_C": 23.2, "log10_rate_constant_per_second": {"r²SCAN+rVV10": [-0.9, 3.7, 6.8], "rev-vdW-DF2": [4.6, 8.2, 10.6], "optB88-vdW": [0.7, 5.0, 7.9], "spread": [5.5, 4.5, 3.8]}}}, "fastest_reaction_by_r²SCAN+rVV10_at_250_C": {"equation": "Co(iPr-amd)₂ → C₁₆H₃₃CoN₄* + H*, by C–H scission", "doubts": ["Some of these results are doubtful; see the notes after them."], "sort": "scission of one of its C–H bonds", "lengths_at_its_top_Å": {"C–H, parting": 1.71}, "bader_charge_of_the_gas's_atoms_at_its_end_e": -0.07, "reaction_energy_eV": {"r²SCAN+rVV10": -1.57, "rev-vdW-DF2": -1.16, "optB88-vdW": -1.46, "spread": "0.41 eV (26%)"}, "vibrations": "calculated", "log10_prefactor_per_second_at_250_C": 13.5, "notes_on_the_results": {"doubts": ["By r²SCAN+rVV10 at 250 °C its H could return within a second, so its rate holds only if that H is carried off."]}}, "other_reactions": [{"equation": "Co(iPr-amd)₂ → Co(iPr-amd)* + iPr-amd*", "notes_on_the_results": {"doubts": ["No path was found."]}}], "notes_on_the_results": {"doubts": ["The bound molecule has a bond far longer than in the gas (Co–N, by 26%), so it's only loosely called whole.", "The lowest pose, at -1.96 eV in r²SCAN+rVV10, has one of the molecule's own bonds open. It isn't taken as the bound molecule, as a reaction's path opens such a bond on its way. That can be easy, and a molecule that settles in that pose is held more firmly, and may face higher barriers, than is given.", "No result was reached for scission of its Co–iPr-amd bond, which might be fast."]}}}, "co_reactant_on_the_clean_surface": {"Cu(111)": {"cell": "0.88 nm², 64 atoms before the gas, 4×4 k-points and 510 eV", "whole_molecule": {"held_by": "no bond or hydrogen bond, going by distances", "shortest_distances_Å": {"its H to the face's Cu": 2.99}, "bader_charge_of_the_bound_molecule_e": -0.01, "binding_energy_eV": {"r²SCAN+rVV10": -0.04, "rev-vdW-DF2": -0.04, "optB88-vdW": -0.06, "spread": "0.02 eV"}, "vibrations": "calculated", "desorption": {"log10_prefactor_per_second_at_250_C": 11.4, "log10_rate_constant_per_second": {"r²SCAN+rVV10": [11.9, 11.8, 11.7], "rev-vdW-DF2": [12.0, 11.9, 11.8], "optB88-vdW": [11.8, 11.7, 11.6], "spread": [0.2, 0.2, 0.2]}}}, "fastest_reaction_by_r²SCAN+rVV10_at_250_C": {"equation": "H₂ → H* + H*", "doubts": ["Some of these results are doubtful; see the notes after them."], "sort": "scission of its H–H bond", "lengths_at_its_top_Å": {"H–H, parting": 0.91}, "bader_charge_of_the_gas's_atoms_at_its_end_e": -0.6, "barrier_eV": {"r²SCAN+rVV10": 0.37, "rev-vdW-DF2": 0.57, "optB88-vdW": 0.68, "spread": "0.31 eV (84%)"}, "top_eV": {"r²SCAN+rVV10": 0.33, "rev-vdW-DF2": 0.53, "optB88-vdW": 0.62, "spread": "0.29 eV (88%)"}, "reaction_energy_eV": {"r²SCAN+rVV10": -0.73, "rev-vdW-DF2": -0.38, "optB88-vdW": -0.28, "spread": "0.45 eV (62%)"}, "vibrations": "calculated", "log10_prefactor_per_second_at_250_C": 9.6, "notes_on_the_results": {"doubts": ["By r²SCAN+rVV10 at 250 °C its H could return within a second, so its rate holds only if that H is carried off.", "Its reaction energy is that of a lower form of the product, to which no way was calculated."]}}, "log10_rate_of_the_fastest_reaction_per_site_per_second": {"r²SCAN+rVV10": [0.7, 1.4, 1.8], "rev-vdW-DF2": [-1.7, -0.6, 0.2], "optB88-vdW": [-2.8, -1.5, -0.6], "spread": [3.5, 2.9, 2.4]}}}, "run_times": {"about": "Measured hours of all the calculations that this pair draws on, most of which other records share. A card is a GPU.", "programs": ["dft", "dft", "PET-MAD-S 1.6.0", "dft-python", "simple-dftd3 1.7"], "r²SCAN+rVV10": {"core_hours": 6467.68}, "rev-vdW-DF2": {"core_hours": 113.93}, "optB88-vdW": {"core_hours": 125.09}, "HSE06-D3(BJ)": {"core_hours": 35.01}, "ωB97M-V": {"core_hours": 84.38, "card_hours": 0.01}, "searches, and other runs": {"core_hours": 362.62, "card_hours": 0.06}}}